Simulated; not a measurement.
{"formula": "PbTiO3", "space_group": "P2_1/m", "property": "band gap under pressure", "method": {"name": "r²SCAN+rVV10, from cells of slightly less and more volume with the shape and atoms relaxed, at 0 K", "program": "dft", "known_error": "In our tests of r²SCAN on nine mostly stiff crystals without moments, the gap's dE/d ln V was on average 1.0 eV from the measured one and its dE/dP 7 meV per GPa, though a soft crystal's error per GPa can be many times that."}, "notes": ["Its molecules, chains or layers are only weakly bound to one another, so the modulus, and any slope per GPa, is rough.", "The slopes leave out spin–orbit coupling, which can change them.", "The remaining notes are on the crystal's structure and ground state.", "The gap in r²SCAN+rVV10 is typically 20 to 30% too narrow, by our tests."], "caution": "The crystal's structure or ground state is in some doubt; see the notes after the results.", "structure": {"cell": {"a": 3.758, "b": 5.874, "c": 6.321, "beta": 95.09}, "sites": [["Pb", "2e", 0.0807, 0.25, 0.356], ["Ti", "2e", 0.5022, 0.25, 0.9393], ["O", "2e", 0.0045, 0.25, 0.999], ["O", "4f", 0.469, 0.5114, 0.7778]], "relaxed_in": "r²SCAN+rVV10", "starting_structure": "a calculated one from the Alexandria database"}, "values": {"gap_slope_with_pressure_meV_per_GPa": -38.6, "gap_slope_with_log_volume_eV": 1.51, "least_direct_gap_slope_with_log_volume_eV": 1.33, "hydrostatic_bulk_modulus_GPa": 39.2}, "measured": ["Measured on PbTiO3 (tetragonal perovskite, P4mm): bulk modulus 85.7 GPa (X-ray diffraction).", "Measured on PbTiO3 (tetragonal perovskite, P4mm): bulk modulus 88 GPa (single crystal, Brillouin light scattering)."], "ground_state": {"method": "r²SCAN+rVV10", "program": "dft", "energy_above_hull_meV_per_atom": 96, "band_gap_eV": 2.79, "band_gap_with_spin_orbit_eV": 2.71, "magnetic_order": "none"}, "notes_on_the_results": {"notes": ["With 2% less and more volume (steps of 0.02 in ln V), and the shape and atoms relaxed, the pressure changes by +0.88 and −0.69 GPa, which is a bulk modulus of 39.2 GPa. Each 1% of volume changes a by 0.02%, b by 0.07% and c by 0.94%, and the angles too.", "The r²SCAN+rVV10 gap changes by −32 meV when squeezed and by +29 meV when stretched, so dE/d ln V is 1.51 eV and dE/dP is −38.6 meV per GPa.", "The least direct gap changes by −28 meV when squeezed and by +25 meV when stretched, so its dE/d ln V is 1.33 eV and its dE/dP is −33.8 meV per GPa.", "The remaining notes are on the crystal's structure and ground state.", "The crystal lies 96 meV per atom above another structure of this formula, a measured one (COD 2107521) in space group P4mm."]}, "run_times": {"this_property": ["r²SCAN+rVV10 relaxation in a fixed cell, 9 runs (10 atoms, 300 k-points): from 5 s (1 step) to 14 s (6 steps) on 16 vCPUs (AMD EPYC), summing to 74 s.", "r²SCAN+rVV10 single point with band energies, 3 runs (10 atoms, 60 k-points): from 5 s (bands at 49 k-points) to 6 s (bands at 73 k-points) on 4 vCPUs (AMD EPYC), summing to 16 s.", "Together these used 21 vCPU-minutes."]}}